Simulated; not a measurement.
{"material": "amorphous Ge₅₅Ti₄₅ oxide", "family": "optical oxide films and glasses", "design": {"base": "Ge", "second": "Ti", "second_percent": 45, "third": null, "third_percent": 0, "fourth": null, "fourth_percent": 0}, "nominal_atomic_percent": {"Ge": 18.33, "O": 66.67, "Ti": 15.0}, "method": "The learned potential PET-MAD-S 1.6 cooled 6 melts of about 100 atoms (starting temperature 3300 to 3900 K) at 72 to 86 K/ps, with its pressure corrected to DFT's, to 45% of their starting temperature, and then to 300 K in a few ps. r²SCAN+rVV10 then relaxed each glass's atoms and volume at 0 K. Springs kept the hot anions from pairing. So fast a quench leaves more disorder than a real glass has, and the composition may really crystallise or unmix. VASP then calculated the cells in r²SCAN+rVV10 at one k-point, without spin. A cell counts as relaxed if no force is over 0.15 eV/Å. A learned potential proposes how the ions follow a strain or a field, and directions in which it slides are pinned. That can leave one cell's modulus a fifth too high. The moduli are Voigt's averages, an upper bound. Neighbours are counted within 1.32 times the cation's usual distance to its three nearest anions, and their means are over the cations. The mean bond length averages each kind of bond's median. The formation energy is from the elements' crystals and molecules, whose runs had their own cutoff and k-meshes, with no correction. The electrons' responses are plain r²SCAN's. The spectrum is of independent electrons on a finer mesh, with the empty bands raised by HSE06's shift. Tauc's line is fitted where α is 30,000 to 200,000 per cm, and no gap is given where it ends well below the cells' lowest transitions. The index is at 633 nm, from ε∞ in a finite field, with that spectrum's dispersion.", "check_against_measurements": {"summary": "Against measurements on dense films and bulk glasses of oxides and oxynitrides, this method's mean error, and its root-mean-square error in a change, were: density 1% low and 5% (45 cases); Young's modulus 18% low and 21% (29 cases); index 1% high and 3% (34 cases); dielectric constant κ 3% low and 37% (76 cases); Tauc gap 13% low and 23% (31 cases, and 1 with no value). Over amorphous materials of all sorts, they were 1% high and 2% for 50 bond lengths, and 1% high and 13% for 53 coordination numbers. No formation energy or thermal conductivity was compared.", "properties": {"density": {"bar": "met", "least_change_taken_as_resolved": "12%"}, "Young's modulus": {"bar": "missed, with an error in a change of 21% (23% among films), against a bar of 11% and 64% for predicting no change", "least_change_taken_as_resolved": "26%"}, "refractive index": {"bar": "missed, with an error in a change of 4.1% among films, against a bar of 3.5% and 19% for predicting no change", "least_change_taken_as_resolved": "7%"}, "dielectric constant κ": {"bar": "missed, with an error in a change of 37% (45% among films), against a bar of 15% and 90% for predicting no change", "least_change_taken_as_resolved": "57%"}, "Tauc gap": {"bar": "missed, with an error in a change of 23%, against a bar of 9% and 39% for predicting no change", "least_change_taken_as_resolved": "26%"}, "mean bond length": {"bar": "missed, with an error in a change of 2.7% among films, against a bar of 2% and 22% for predicting no change", "least_change_taken_as_resolved": "4%"}, "mean coordination number": {"bar": "missed, with an error in a change of 13% (15% among films), against a bar of 10% and 69% for predicting no change", "least_change_taken_as_resolved": "17%"}}}, "density_g_per_cm3": {"mean": 3.83, "standard_error": 0.129, "cells": 6}, "youngs_modulus_gpa": {"mean": 69.395, "standard_error": 7.068, "cells": 6}, "refractive_index": {"mean": 1.945, "standard_error": 0.052, "cells": 4}, "static_dielectric_constant": {"mean": 11.823, "standard_error": 1.173, "cells": 4}, "tauc_gap_ev": {"mean": 4.303, "standard_error": 0.103, "cells": 4}, "mean_coordination": {"mean": 4.65, "standard_error": 0.068, "cells": 6}, "mean_bond_length_angstrom": {"mean": 1.832, "standard_error": 0.008, "cells": 6}, "formation_energy_ev_per_atom": {"mean": -2.401, "standard_error": 0.005, "cells": 6}, "reuss_lower_bound_on_youngs_modulus_gpa": 61.879, "neighbours": {"Ge": {"O": {"number": 4.173, "median_distance_angstrom": 1.76}}, "O": {"Ge": {"number": 1.148, "median_distance_angstrom": 1.76}, "Ti": {"number": 1.178, "median_distance_angstrom": 1.901}}, "Ti": {"O": {"number": 5.233, "median_distance_angstrom": 1.901}}}, "spectrum": {"note": "Near and below the gap it includes the defect states that so fast a quench leaves.", "photon_energy_ev": [3.3, 3.8, 4.3, 4.8, 5.3, 5.8, 6.3, 6.8, 7.3], "epsilon_2": [0.0, 0.0, 0.024, 0.494, 1.718, 3.139, 3.627, 3.572, 3.496]}, "notes_on_the_results": {"remarks": ["HSE06's highest filled and lowest empty levels at Γ, which may be a defect's, lie 4.23, 4.58, 4.44, 4.23 eV apart in the cells. It puts the six levels on each side of the gap 1.26 eV further apart, on average, than r²SCAN does.", "Tauc's line is fitted to the cells' mean r²SCAN spectrum of independent electrons, raised by that much, where α is 30,000 to 200,000 cm⁻¹. α first reaches 10,000 cm⁻¹ at 4.55 eV and 100,000 cm⁻¹ at 5.00 eV.", "The cells' own indices are 2.011, 1.806, 1.914, 2.041, and those cells' mean density is 3.816 g/cm³."]}, "run_times": ["melt and quench on the learned potential PET-MAD-S 1.6 (with VASP's single points, to correct its pressure), 6 runs (99 to 102 atoms): 5,640 to 11,117 s each on 4 vCPUs (AMD EPYC, Intel Xeon).", "r²SCAN+rVV10 relaxation in VASP, 6 runs (99 to 102 atoms): 729 to 2,348 s each on 16 vCPUs (AMD EPYC, Intel Xeon).", "r²SCAN response to a field in VASP, 4 runs (99 to 102 atoms): 1,176 to 3,836 s each on 16 vCPUs (AMD EPYC, Intel Xeon).", "r²SCAN+rVV10 force constants in VASP, 4 runs (99 to 102 atoms): 1,493 to 1,600 s each on 16 vCPUs (AMD EPYC, Intel Xeon).", "r²SCAN+rVV10 elastic constants in VASP, 6 runs (99 to 102 atoms): 2,243 to 5,336 s each on 16 vCPUs (AMD EPYC, Intel Xeon).", "HSE06 levels in VASP, 4 runs (99 to 102 atoms): 237 to 423 s each on 16 vCPUs (AMD EPYC, Intel Xeon).", "r²SCAN optical spectrum in VASP, 4 runs (99 to 102 atoms): 670 to 1,785 s each on 16 vCPUs (AMD EPYC, Intel Xeon)."]}